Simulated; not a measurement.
{"formula": "NaCaBiO3", "space_group": "C2/c", "property": "refractive index and optical absorption", "method": {"name": "r²SCAN with spin–orbit coupling, by independent particles, with the shift that would give HSE06's gap without the coupling, and without excitons, local fields or phonons", "program": "dft", "known_error": "In our tests it missed 15 measured gaps of compounds of Tl, Pb or Bi by 0.4 eV on average, mostly too low, and eight refractive indices were 4% too high."}, "notes": ["Each transition is smeared by 0.1 eV, which limits how well an onset is placed.", "The remaining notes are on the crystal's structure and ground state.", "With spin–orbit coupling a gap in r²SCAN is usually too narrow, so it needn't be nearer the real one than the gap without."], "values": {"refractive_index_at_long_wavelengths": 2.36, "electronic_permittivity": 5.57, "refractive_index_at_589_nm": 2.63, "refractive_index_at_589_nm_by_polarisation": {"at 33° from a": 2.39, "along b": 2.71, "at 53° from c": 2.78}, "birefringence_at_long_wavelengths": 0.187, "birefringence_at_589_nm": 0.391, "abbe_number": null, "onset_of_direct_absorption_at_1_per_μm_eV": 2.38, "onset_above_band_gap_eV": 0.01, "onset_of_direct_absorption_at_10_per_μm_eV": 2.66, "direct_absorption_at_589_nm_per_μm": 0, "efficiency_of_an_ideal_solar_cell_0.5_μm_thick_by_direct_absorption_percent": 14.5}, "structure": {"cell": {"a": 6.004, "b": 10.223, "c": 5.993, "beta": 110.71}, "sites": [["Na", "4e", 0, 0.5792, 0.25], ["Ca", "4e", 0, 0.2552, 0.25], ["Bi", "4e", 0, 0.9126, 0.25], ["O", "4c", 0.25, 0.25, 0], ["O", "8f", 0.2348, 0.0901, 0.5008]], "relaxed_in": "r²SCAN", "starting_structure": "a calculated one, made by putting other elements into a structure from the Materials Project or the Crystallography Open Database and relaxing it with the learned potential PET-OMat"}, "ground_state": {"method": "r²SCAN", "program": "dft", "energy_above_hull_meV_per_atom": 39, "magnetic_order": "none"}, "notes_on_the_results": {"notes": ["Every transition is moved up by 0.53 eV, which without the coupling would make the least direct gap 3.09 eV, as in HSE06. The coupling narrows r²SCAN's least direct gap by 0.71 eV, to 1.85 eV, which the shift makes 2.38 eV. It narrows r²SCAN's band gap by 0.71 eV, and the same change turns the 3.08 eV in HSE06 into 2.37 eV.", "Some polarisation reaches 1 per μm at 2.38 eV, and at 2.55 eV all of them do, a spread of 0.18 eV. The first polarisation lies at 46° from a and the last at 27° from c, 89° apart.", "Up to 9 eV, the mean ε₂, smoothed by 0.1 eV, has peaks of 4.4 at 2.9 eV, 5.2 at 4.0 eV, 7.6 at 5.0 eV and 4.9 at 6.7 eV.", "The mean index rises by 0.4178 from 656 to 486 nm, for an Abbe number of 3.9, which doesn't count, since the crystal absorbs at or near those wavelengths.", "Sunlight (AM1.5G) offers 7.9 mA/cm² above the band gap of 2.37 eV, of which a film 500 nm thick on a mirror, with no reflection at its front, absorbs 7.6. With only the radiative loss of a perfect absorber with that gap, a film's efficiency would be 14.5%.", "Without the coupling, by the same functional and shift, absorption would reach 1 per μm at 3.12 eV, which is 0.04 eV above its band gap of 3.08 eV; the spread between polarisations would be 0.34 eV; the index at 589 nm would be 2.40; the Abbe number would be 11.2; a film's efficiency would be 3.3%.", "The remaining notes are on the crystal's structure and ground state.", "Without spin–orbit coupling, a wide gap in r²SCAN of an oxide of Bi is typically within about 10% of the measured edge of absorption."]}, "run_times": {"this_property": ["r²SCAN single point (12 atoms, 63 k-points): 16 s on 4 vCPUs (Intel Xeon).", "HSE06 single point with band energies (12 atoms, 63 k-points, bands at 5 k-points): 15 s on 16 vCPUs (Intel Xeon Platinum 8488C).", "r²SCAN+SOC single point with band energies (12 atoms, 63 k-points, with a search for the band edges over many further k-points): 47 s on 16 vCPUs (Intel Xeon).", "r²SCAN+SOC single point with independent-particle optics (12 atoms, 96 k-points, 2,592-point k-mesh for the optics, 200 bands): 15 min on 16 vCPUs (Intel Xeon).", "r²SCAN single point with independent-particle optics (12 atoms, 96 k-points, 2,592-point k-mesh for the optics, 100 bands): 30 s on 16 vCPUs (AMD EPYC).", "r²SCAN single point with independent-particle optics (12 atoms, 96 k-points, 100 bands, k·p interpolation between the k-points): 1.7 min on 4 vCPUs (Intel Xeon).", "Together these used 4.6 vCPU-hours."]}}